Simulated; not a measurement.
{"formula": "CaLaY2Bi4", "space_group": "P2/m", "property": "plasma frequency and Fermi velocity", "method": {"name": "r²SCAN+rVV10", "program": "The DFT code and BoltzTraP2 26.3.1", "known_error": "In our tests on 28 metals, its plasma frequencies missed the measured ones by 13% in the median and were mostly too high, most of all in the magnets Fe and FeSn, at 1.7 and 2.6 times the measured."}, "notes": ["BoltzTraP2 interpolated the bands from 234 irreducible k-points. The sums over the Fermi surface are at 300 K, without spin–orbit coupling. The plasma frequency is Drude's, unscreened. All electrons are taken to have one mean free path λ, which isn't calculated. Correlations that make electrons heavier are left out."], "values": {"plasma_frequency_eV": 2.7, "rms_fermi_velocity_1e5_m_per_s": 4.88, "resistivity_times_mean_free_path_1e-16_ohm_m2": 36.0, "lowest_plasma_frequency_eV": 2.43, "highest_plasma_frequency_eV": 2.83, "resistivity_times_mean_free_path_along_best_axis_1e-16_ohm_m2": 33.1, "resistivity_times_mean_free_path_along_worst_axis_1e-16_ohm_m2": 43.6}, "structure": {"cell": {"a": 7.808, "b": 4.53, "c": 7.934, "beta": 109.26}, "sites": [["Ca", "1a", 0, 0, 0], ["La", "1e", 0.5, 0.5, 0], ["Y", "1f", 0, 0.5, 0.5], ["Y", "1g", 0.5, 0, 0.5], ["Bi", "2m", 0.2436, 0, 0.7377], ["Bi", "2n", 0.2518, 0.5, 0.2612]], "relaxed_in": "r²SCAN+rVV10", "starting_structure": "a calculated one from the Alexandria database"}, "ground_state": {"method": "r²SCAN+rVV10", "program": "dft", "energy_above_hull_meV_per_atom": 41, "magnetic_order": "none"}, "notes_on_the_results": {"notes": ["The plasma frequency is 2.83 eV along b, 2.82 at 8° from a and 2.43 at 8° from the normal to the ab plane, with a root mean square of 2.70. On their own k-mesh, these sums have 0.39 states per eV and atom at the Fermi level.", "The resistivity times λ is 33.1 × 10⁻¹⁶ Ω m² along b, 33.2 at 3° from a and 43.6 at 3° from the normal to the ab plane, with a harmonic mean of 36.0."]}, "run_times": {"this_property": ["r²SCAN+rVV10 single point with band energies, 3 runs (8 atoms, 168 k-points): from 13 s (bands at 78 k-points) to 21 s (bands at 320 k-points) on 16 vCPUs (AMD EPYC), summing to 47 s.", "BoltzTraP2, band interpolation and Boltzmann transport, 2 runs (8 atoms, 5 bands): 3 s (78 irreducible k-points) and 3 s (234 irreducible k-points) on 4 vCPUs (Intel Xeon).", "Together these used 13 vCPU-minutes."]}}